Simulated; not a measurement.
{"material": "amorphous Sn₀.₉Mg₀.₁O₁.₉ on GaN", "family": "amorphous insulators on GaN and silicon carbide", "design": {"channel": "GaN", "host": "Sn", "guest": "Mg", "share": 0.1, "nitrogen": 0}, "what": "one periodic stack of amorphous Sn₀.₉Mg₀.₁O₁.₉ and GaN(0001), with two interfaces", "formula": "Ga120Mg4Sn36H18N120O85", "method": "Quenched from the melt with the learned potential PET-MAD, and partly relaxed in r²SCAN with the channel's inner planes held. The barriers use this stack's line-up, HSE06 edges for the channel, and dielectric-dependent PBE0 edges for the vibrating glass. The channel is two mirrored halves, whose backs are capped with hydrogen and face each other across a gap.", "check_against_measurements": {"summary": "Barriers for holes were compared with 18 photoemission values from three groups, mostly of simple oxides on GaN. A change of insulator within one group's values was 0.63 eV off, against 1.03 eV for predicting no change, but among the metal oxides alone it was hardly better than predicting no change. Barriers for electrons failed the same check (1.6 eV off, no better than no change), and oxynitrides, the interface's own dipole and the other properties are unchecked.", "properties": {"barrier for holes": {"bar": "missed, with an error in a change of 0.63 eV, where 0.5 was allowed and predicting no change gives 1.03", "least_change_taken_as_resolved": "0.65 eV"}}, "failed": {"barrier for electrons": "an error in a change of 1.63 eV, against a bar of 0.50 and 1.60 for predicting no change"}}, "known_limit": "Against 12 measured cases on GaN and SiC, ten of this method's conduction edges were within about 0.8 eV, as often high as low. MgO's was about 3 eV too low, and that of an oxide of Al and Ti 1.5 eV too high. So a change in the barrier for electrons between insulators was no better than predicting none.", "caveats": ["By our own rule, a cell is partly crystallised if its cations' strongest Bragg peak is over half a perfect crystal's. Glassy ones have 0.15 to 0.4 of it, and some lie between.", "The hybrid's gaps of these glasses can miss those of real films by about 2 eV either way. Silica's is 9.9 eV against a measured 8.9 (Afanas'ev and Stesmans, 2000), and MgO's barriers on GaN are 2.3 eV for holes and 0.1 for electrons, against a measured 1.2 and 2.8 (Supardan and colleagues, 2019)."], "quench_ps": 13.8, "partly_crystallised": false, "strongest_bragg_peak_of_the_cations": 0.273, "barriers_ev": {"electrons": -1.082, "holes": 1.097}, "r2scan_gap_at_one_k_point_ev": 1.632, "largest_force_left_ev_angstrom": 0.098, "structure_from_learned_potential": {"lattice_angstrom": [[9.567, 5.524, 0.0], [-9.567, 5.524, 0.0], [0.0, 0.0, 46.741]], "sites_fractional": [["Ga", 0.9913, 0.4923, 0.6004], ["Ga", 0.1607, 0.8264, 0.6003], ["Ga", 0.9943, 0.9974, 0.6005], ["Ga", 0.1691, 0.3284, 0.6009], ["Ga", 0.3293, 0.6563, 0.6], ["Ga", 0.3259, 0.157, 0.601], ["Ga", 0.5011, 0.4966, 0.5998], ["Ga", 0.6609, 0.8282, 0.5994], ["Ga", 0.4925, 0.9894, 0.6017], ["Ga", 0.6619, 0.3245, 0.6013], ["Ga", 0.8316, 0.6639, 0.5995], ["Ga", 0.8252, 0.1599, 0.598], ["N", 0.1614, 0.6586, 0.5875], ["N", 0.3283, 0.9913, 0.5865], ["N", 0.1623, 0.1604, 0.5863], ["N", 0.3329, 0.4935, 0.5859], ["N", 0.4939, 0.8259, 0.5864], ["N", 0.495, 0.3259, 0.5875], ["N", 0.6654, 0.6643, 0.5862], ["N", 0.8283, 0.9941, 0.586], ["N", 0.6572, 0.157, 0.5857], ["N", 0.8263, 0.4943, 0.5863], ["N", 0.9964, 0.8317, 0.5863], ["N", 0.9989, 0.3285, 0.5875], ["Ga", 0.1662, 0.6659, 0.5452], ["Ga", 0.3331, 0.999, 0.5451], ["Ga", 0.1664, 0.166, 0.545], ["Ga", 0.3333, 0.4991, 0.5447], ["Ga", 0.4992, 0.8331, 0.5449], ["Ga", 0.4994, 0.332, 0.5455], ["Ga", 0.6666, 0.6664, 0.5446], ["Ga", 0.8332, 0.9991, 0.5445], ["Ga", 0.6645, 0.1652, 0.5447], ["Ga", 0.832, 0.499, 0.5448], ["Ga", 0.9998, 0.8336, 0.5448], ["Ga", 0.0006, 0.3332, 0.5452], ["N", 0.0, 0.5, 0.531], ["N", 0.1667, 0.8333, 0.531], ["N", 0.0, 0.0, 0.531], ["N", 0.1667, 0.3333, 0.531], ["N", 0.3333, 0.6667, 0.531], ["N", 0.3333, 0.1667, 0.531], ["N", 0.5, 0.5, 0.531], ["N", 0.6667, 0.8333, 0.531], ["N", 0.5, 0.0, 0.531], ["N", 0.6667, 0.3333, 0.531], ["N", 0.8333, 0.6667, 0.531], ["N", 0.8333, 0.1667, 0.531], ["Ga", 0.0, 0.5, 0.4891], ["Ga", 0.1667, 0.8333, 0.4891], ["Ga", 0.0, 0.0, 0.4891], ["Ga", 0.1667, 0.3333, 0.4891], ["Ga", 0.3333, 0.6667, 0.4891], ["Ga", 0.3333, 0.1667, 0.4891], ["Ga", 0.5, 0.5, 0.4891], ["Ga", 0.6667, 0.8333, 0.4891], ["Ga", 0.5, 0.0, 0.4891], ["Ga", 0.6667, 0.3333, 0.4891], ["Ga", 0.8333, 0.6667, 0.4891], ["Ga", 0.8333, 0.1667, 0.4891], ["N", 0.1667, 0.6667, 0.4755], ["N", 0.3333, 1.0, 0.4755], ["N", 0.1667, 0.1667, 0.4755], ["N", 0.3333, 0.5, 0.4755], ["N", 0.5, 0.8333, 0.4755], ["N", 0.5, 0.3333, 0.4755], ["N", 0.6667, 0.6667, 0.4755], ["N", 0.8333, 1.0, 0.4755], ["N", 0.6667, 0.1667, 0.4755], ["N", 0.8333, 0.5, 0.4755], ["N", 0.0, 0.8333, 0.4755], ["N", 1.0, 0.3333, 0.4755], ["Ga", 0.1667, 0.6667, 0.4336], ["Ga", 0.3333, 1.0, 0.4336], ["Ga", 0.1667, 0.1667, 0.4336], ["Ga", 0.3333, 0.5, 0.4336], ["Ga", 0.5, 0.8333, 0.4336], ["Ga", 0.5, 0.3333, 0.4336], ["Ga", 0.6667, 0.6667, 0.4336], ["Ga", 0.8333, 1.0, 0.4336], ["Ga", 0.6667, 0.1667, 0.4336], ["Ga", 0.8333, 0.5, 0.4336], ["Ga", 0.0, 0.8333, 0.4336], ["Ga", 1.0, 0.3333, 0.4336], ["N", 0.0, 0.5, 0.4199], ["N", 0.1667, 0.8333, 0.4199], ["N", 0.0, 0.0, 0.4199], ["N", 0.1667, 0.3333, 0.4199], ["N", 0.3333, 0.6667, 0.4199], ["N", 0.3333, 0.1667, 0.4199], ["N", 0.5, 0.5, 0.4199], ["N", 0.6667, 0.8333, 0.4199], ["N", 0.5, 0.0, 0.4199], ["N", 0.6667, 0.3333, 0.4199], ["N", 0.8333, 0.6667, 0.4199], ["N", 0.8333, 0.1667, 0.4199], ["Ga", 0.0, 0.5, 0.378], ["Ga", 0.1667, 0.8333, 0.378], ["Ga", 0.0, 0.0, 0.378], ["Ga", 0.1667, 0.3333, 0.378], ["Ga", 0.3333, 0.6667, 0.378], ["Ga", 0.3333, 0.1667, 0.378], ["Ga", 0.5, 0.5, 0.378], ["Ga", 0.6667, 0.8333, 0.378], ["Ga", 0.5, 0.0, 0.378], ["Ga", 0.6667, 0.3333, 0.378], ["Ga", 0.8333, 0.6667, 0.378], ["Ga", 0.8333, 0.1667, 0.378], ["N", 0.1667, 0.6667, 0.3643], ["N", 0.3333, 1.0, 0.3643], ["N", 0.1667, 0.1667, 0.3643], ["N", 0.3333, 0.5, 0.3643], ["N", 0.5, 0.8333, 0.3643], ["N", 0.5, 0.3333, 0.3643], ["N", 0.6667, 0.6667, 0.3643], ["N", 0.8333, 1.0, 0.3643], ["N", 0.6667, 0.1667, 0.3643], ["N", 0.8333, 0.5, 0.3643], ["N", 0.0, 0.8333, 0.3643], ["N", 1.0, 0.3333, 0.3643], ["H", 0.3333, 1.0, 0.3425], ["H", 0.1667, 0.1667, 0.3425], ["H", 0.3333, 0.5, 0.3425], ["H", 0.5, 0.8333, 0.3425], ["H", 0.6667, 0.6667, 0.3425], ["H", 0.6667, 0.1667, 0.3425], ["H", 0.8333, 0.5, 0.3425], ["H", 0.0, 0.8333, 0.3425], ["H", 1.0, 0.3333, 0.3425], ["Ga", 0.0014, 0.5078, 0.9994], ["Ga", 0.1698, 0.8435, 0.0002], ["Ga", 0.0041, 0.0093, 0.9997], ["Ga", 0.1694, 0.3422, 0.9998], ["Ga", 0.3345, 0.6704, 0.0004], ["Ga", 0.3388, 0.1759, 0.9983], ["Ga", 0.5006, 0.5027, 0.9996], ["Ga", 0.671, 0.8351, 0.9993], ["Ga", 0.5038, 0.0042, 0.0007], ["Ga", 0.6704, 0.3421, 0.9995], ["Ga", 0.8362, 0.6746, 0.0009], ["Ga", 0.8359, 0.1713, 0.0002], ["N", 0.1673, 0.6744, 0.0137], ["N", 0.3386, 0.0089, 0.0135], ["N", 0.1711, 0.1754, 0.0132], ["N", 0.3333, 0.5047, 0.0143], ["N", 0.504, 0.8357, 0.0136], ["N", 0.5019, 0.3375, 0.0139], ["N", 0.6676, 0.6697, 0.0138], ["N", 0.8357, 0.004, 0.0139], ["N", 0.6697, 0.1724, 0.0134], ["N", 0.8377, 0.5083, 0.0142], ["N", 0.0038, 0.8428, 0.0137], ["N", 0.0012, 0.3399, 0.0132], ["Ga", 0.1665, 0.6675, 0.0552], ["Ga", 0.3343, 0.0017, 0.0552], ["Ga", 0.1677, 0.1679, 0.055], ["Ga", 0.3333, 0.5004, 0.0555], ["Ga", 0.5008, 0.8332, 0.0553], ["Ga", 0.5, 0.3336, 0.0552], ["Ga", 0.6664, 0.6669, 0.0553], ["Ga", 0.8337, 0.0002, 0.0553], ["Ga", 0.6673, 0.1678, 0.0552], ["Ga", 0.8341, 0.5009, 0.0554], ["Ga", 0.0007, 0.8346, 0.0554], ["Ga", 0.0003, 0.3343, 0.0552], ["N", 0.0, 0.5, 0.0693], ["N", 0.1667, 0.8333, 0.0693], ["N", 0.0, 0.0, 0.0693], ["N", 0.1667, 0.3333, 0.0693], ["N", 0.3333, 0.6667, 0.0693], ["N", 0.3333, 0.1667, 0.0693], ["N", 0.5, 0.5, 0.0693], ["N", 0.6667, 0.8333, 0.0693], ["N", 0.5, 0.0, 0.0693], ["N", 0.6667, 0.3333, 0.0693], ["N", 0.8333, 0.6667, 0.0693], ["N", 0.8333, 0.1667, 0.0693], ["Ga", 0.0, 0.5, 0.1111], ["Ga", 0.1667, 0.8333, 0.1111], ["Ga", 0.0, 0.0, 0.1111], ["Ga", 0.1667, 0.3333, 0.1111], ["Ga", 0.3333, 0.6667, 0.1111], ["Ga", 0.3333, 0.1667, 0.1111], ["Ga", 0.5, 0.5, 0.1111], ["Ga", 0.6667, 0.8333, 0.1111], ["Ga", 0.5, 0.0, 0.1111], ["Ga", 0.6667, 0.3333, 0.1111], ["Ga", 0.8333, 0.6667, 0.1111], ["Ga", 0.8333, 0.1667, 0.1111], ["N", 0.1667, 0.6667, 0.1248], ["N", 0.3333, 1.0, 0.1248], ["N", 0.1667, 0.1667, 0.1248], ["N", 0.3333, 0.5, 0.1248], ["N", 0.5, 0.8333, 0.1248], ["N", 0.5, 0.3333, 0.1248], ["N", 0.6667, 0.6667, 0.1248], ["N", 0.8333, 1.0, 0.1248], ["N", 0.6667, 0.1667, 0.1248], ["N", 0.8333, 0.5, 0.1248], ["N", 0.0, 0.8333, 0.1248], ["N", 1.0, 0.3333, 0.1248], ["Ga", 0.1667, 0.6667, 0.1667], ["Ga", 0.3333, 1.0, 0.1667], ["Ga", 0.1667, 0.1667, 0.1667], ["Ga", 0.3333, 0.5, 0.1667], ["Ga", 0.5, 0.8333, 0.1667], ["Ga", 0.5, 0.3333, 0.1667], ["Ga", 0.6667, 0.6667, 0.1667], ["Ga", 0.8333, 1.0, 0.1667], ["Ga", 0.6667, 0.1667, 0.1667], ["Ga", 0.8333, 0.5, 0.1667], ["Ga", 0.0, 0.8333, 0.1667], ["Ga", 1.0, 0.3333, 0.1667], ["N", 0.0, 0.5, 0.1804], ["N", 0.1667, 0.8333, 0.1804], ["N", 0.0, 0.0, 0.1804], ["N", 0.1667, 0.3333, 0.1804], ["N", 0.3333, 0.6667, 0.1804], ["N", 0.3333, 0.1667, 0.1804], ["N", 0.5, 0.5, 0.1804], ["N", 0.6667, 0.8333, 0.1804], ["N", 0.5, 0.0, 0.1804], ["N", 0.6667, 0.3333, 0.1804], ["N", 0.8333, 0.6667, 0.1804], ["N", 0.8333, 0.1667, 0.1804], ["Ga", 0.0, 0.5, 0.2223], ["Ga", 0.1667, 0.8333, 0.2223], ["Ga", 0.0, 0.0, 0.2223], ["Ga", 0.1667, 0.3333, 0.2223], ["Ga", 0.3333, 0.6667, 0.2223], ["Ga", 0.3333, 0.1667, 0.2223], ["Ga", 0.5, 0.5, 0.2223], ["Ga", 0.6667, 0.8333, 0.2223], ["Ga", 0.5, 0.0, 0.2223], ["Ga", 0.6667, 0.3333, 0.2223], ["Ga", 0.8333, 0.6667, 0.2223], ["Ga", 0.8333, 0.1667, 0.2223], ["N", 0.1667, 0.6667, 0.236], ["N", 0.3333, 1.0, 0.236], ["N", 0.1667, 0.1667, 0.236], ["N", 0.3333, 0.5, 0.236], ["N", 0.5, 0.8333, 0.236], ["N", 0.5, 0.3333, 0.236], ["N", 0.6667, 0.6667, 0.236], ["N", 0.8333, 1.0, 0.236], ["N", 0.6667, 0.1667, 0.236], ["N", 0.8333, 0.5, 0.236], ["N", 0.0, 0.8333, 0.236], ["N", 1.0, 0.3333, 0.236], ["H", 0.3333, 1.0, 0.2578], ["H", 0.1667, 0.1667, 0.2578], ["H", 0.3333, 0.5, 0.2578], ["H", 0.5, 0.8333, 0.2578], ["H", 0.6667, 0.6667, 0.2578], ["H", 0.6667, 0.1667, 0.2578], ["H", 0.8333, 0.5, 0.2578], ["H", 0.0, 0.8333, 0.2578], ["H", 1.0, 0.3333, 0.2578], ["Sn", 0.8136, 0.3011, 0.6661], ["O", 0.1816, 0.6827, 0.9133], ["Sn", 0.2238, 0.2159, 0.8347], ["O", 0.1873, 0.3635, 0.8242], ["Sn", 0.6824, 0.6707, 0.6664], ["O", 0.5398, 0.4592, 0.7478], ["O", 0.1322, 0.1112, 0.6896], ["Mg", 0.0789, 0.2373, 0.6735], ["O", 0.6985, 0.8491, 0.9595], ["O", 0.6863, 0.4938, 0.8467], ["O", 0.807, 0.8492, 0.6866], ["O", 0.0509, 0.8043, 0.6913], ["Sn", 0.8396, 0.301, 0.8833], ["Sn", 0.1965, 0.0343, 0.9323], ["Sn", 0.7739, 0.8852, 0.7814], ["Sn", 0.5509, 0.2963, 0.8382], ["Sn", 0.0382, 0.4108, 0.8253], ["O", 0.1827, 0.9814, 0.7393], ["Sn", 0.2999, 0.1709, 0.7143], ["O", 0.643, 0.2035, 0.8584], ["O", 0.2477, 0.1265, 0.7986], ["O", 0.9218, 0.0454, 0.759], ["O", 0.8386, 0.1555, 0.9606], ["O", 0.9879, 0.0087, 0.6406], ["O", 0.3034, 0.6694, 0.9618], ["O", 0.1573, 0.3532, 0.9593], ["O", 0.3179, 0.5903, 0.7392], ["O", 0.321, 0.6679, 0.8585], ["O", 0.5117, 0.3877, 0.9054], ["O", 0.433, 0.342, 0.6901], ["O", 0.9739, 0.4612, 0.8589], ["O", 0.1531, 0.6037, 0.8064], ["Sn", 0.4389, 0.7913, 0.6654], ["O", 0.8407, 0.0055, 0.9145], ["Sn", 0.5258, 0.5917, 0.8186], ["O", 0.528, 0.5133, 0.6394], ["O", 0.8903, 0.1821, 0.6862], ["O", 0.7438, 0.5517, 0.6888], ["Sn", 0.6728, 0.997, 0.9383], ["O", 0.3971, 0.8798, 0.74], ["Mg", 0.4982, 0.6098, 0.7507], ["O", 0.3701, 0.8565, 0.7976], ["O", 0.1311, 0.6735, 0.7428], ["Sn", 0.5099, 0.0264, 0.8829], ["O", 0.6041, 0.9476, 0.6885], ["O", 0.6334, 0.8186, 0.7483], ["O", 0.649, 0.2416, 0.6929], ["O", 0.8489, 0.6885, 0.9616], ["O", 0.5416, 0.2097, 0.7998], ["O", 0.2015, 0.3243, 0.6395], ["Sn", 0.2644, 0.776, 0.8352], ["Sn", 0.8461, 0.3035, 0.7593], ["O", 0.4834, 0.5124, 0.9619], ["Sn", 0.8371, 0.8198, 0.9293], ["O", 0.4079, 0.9745, 0.8461], ["O", 0.6534, 0.8266, 0.6397], ["O", 0.6539, 0.2875, 0.6394], ["Mg", 0.4844, 0.1386, 0.6616], ["Sn", 0.3732, 0.3777, 0.9326], ["O", 0.4498, 0.3868, 0.8107], ["O", 0.6919, 0.6885, 0.7945], ["O", 0.0288, 0.9092, 0.9108], ["O", 0.327, 0.5208, 0.9123], ["Sn", 0.7976, 0.9951, 0.6648], ["Sn", 0.0064, 0.1775, 0.9349], ["O", 0.3673, 0.2143, 0.858], ["O", 0.8767, 0.307, 0.8004], ["O", 0.4656, 0.9578, 0.6412], ["Sn", 0.4652, 0.6969, 0.8874], ["O", 0.9499, 0.4763, 0.6394], ["Sn", 0.7947, 0.9868, 0.8525], ["O", 0.1196, 0.8049, 0.6392], ["Sn", 0.9586, 0.6326, 0.6665], ["Sn", 0.6592, 0.5511, 0.8855], ["O", 0.1992, 0.416, 0.6907], ["Sn", 0.157, 0.5147, 0.933], ["Sn", 0.1396, 0.5216, 0.716], ["O", 0.0923, 0.7754, 0.8458], ["O", 0.6784, 0.365, 0.9616], ["Sn", 0.2891, 0.6905, 0.7719], ["O", 0.0351, 0.0532, 0.8438], ["O", 0.0014, 0.3346, 0.9132], ["O", 0.3124, 0.1194, 0.6394], ["O", 0.8029, 0.1427, 0.637], ["O", 0.6876, 0.1051, 0.7592], ["O", 0.3485, 0.9996, 0.9116], ["O", 0.7745, 0.4119, 0.9029], ["Sn", 0.3609, 0.4603, 0.6654], ["O", 0.4864, 0.8564, 0.9141], ["O", 0.9593, 0.4826, 0.6923], ["Sn", 0.9834, 0.8558, 0.8352], ["O", 0.2524, 0.242, 0.7505], ["O", 0.4716, 0.201, 0.737], ["O", 0.802, 0.8085, 0.8521], ["O", 0.506, 0.9801, 0.9615], ["O", 0.3398, 0.63, 0.6388], ["O", 0.1907, 0.2084, 0.9158], ["Sn", 0.8284, 0.5138, 0.9394], ["Sn", 0.1399, 0.9751, 0.6619], ["O", 0.9958, 0.5135, 0.959], ["O", 0.3347, 0.1936, 0.9585], ["O", 0.6791, 0.1299, 0.9083], ["O", 0.0272, 0.3642, 0.7424], ["O", 0.7123, 0.9708, 0.812], ["O", 0.4989, 0.6481, 0.6845], ["O", 0.5079, 0.5778, 0.86], ["O", 0.9638, 0.8832, 0.7932], ["O", 0.8329, 0.6526, 0.909], ["O", 0.8949, 0.1877, 0.8584], ["Mg", 0.5521, 0.0308, 0.8078], ["O", 0.7691, 0.4175, 0.7467], ["Sn", 0.6296, 0.3894, 0.7171], ["Sn", 0.2236, 0.8464, 0.7174], ["Sn", 0.0993, 0.0529, 0.768], ["O", 0.4209, 0.6261, 0.7892], ["O", 0.2617, 0.721, 0.6896], ["O", 0.6, 0.9034, 0.867], ["Sn", 0.4377, 0.282, 0.7736], ["Sn", 0.3214, 0.8357, 0.9381], ["O", 0.3199, 0.0193, 0.6897], ["Sn", 0.5949, 0.9598, 0.7308], ["O", 0.8319, 0.6714, 0.6395], ["O", 0.0198, 0.0269, 0.96], ["O", 0.1955, 0.8846, 0.961], ["O", 0.6415, 0.7109, 0.9055]]}, "structure_after_r2scan": {"lattice_angstrom": [[9.567, 5.524, 0.0], [-9.567, 5.524, 0.0], [0.0, 0.0, 46.741]], "sites_fractional": [["Ga", 0.9947, 0.4932, 0.6002], ["Ga", 0.1644, 0.827, 0.6003], ["Ga", 0.9986, 0.9978, 0.6003], ["Ga", 0.1726, 0.3292, 0.6016], ["Ga", 0.333, 0.657, 0.6002], ["Ga", 0.3301, 0.1581, 0.6008], ["Ga", 0.5057, 0.4979, 0.5995], ["Ga", 0.665, 0.8297, 0.5991], ["Ga", 0.4961, 0.9904, 0.6013], ["Ga", 0.6659, 0.3255, 0.6013], ["Ga", 0.8357, 0.6649, 0.5994], ["Ga", 0.8294, 0.1612, 0.5979], ["N", 0.1652, 0.6594, 0.5877], ["N", 0.3315, 0.992, 0.5865], ["N", 0.1661, 0.1619, 0.5866], ["N", 0.3363, 0.4939, 0.5863], ["N", 0.4973, 0.8263, 0.5865], ["N", 0.4988, 0.3268, 0.5875], ["N", 0.6697, 0.6658, 0.5862], ["N", 0.8324, 0.9953, 0.5861], ["N", 0.6612, 0.1579, 0.5858], ["N", 0.8298, 0.4952, 0.5863], ["N", 0.0005, 0.8323, 0.5862], ["N", 0.0029, 0.3298, 0.5876], ["Ga", 0.1666, 0.666, 0.5452], ["Ga", 0.3334, 0.9991, 0.545], ["Ga", 0.1669, 0.1663, 0.545], ["Ga", 0.3336, 0.499, 0.5448], ["Ga", 0.4995, 0.8331, 0.5448], ["Ga", 0.4998, 0.332, 0.5453], ["Ga", 0.6672, 0.6667, 0.5445], ["Ga", 0.8336, 0.9992, 0.5444], ["Ga", 0.665, 0.1654, 0.5446], ["Ga", 0.8323, 0.4991, 0.5448], ["Ga", 0.0003, 0.8337, 0.5447], ["Ga", 0.0014, 0.3334, 0.5452], ["N", 0.0, 0.5, 0.531], ["N", 0.1667, 0.8333, 0.531], ["N", 0.0, 0.0, 0.531], ["N", 0.1667, 0.3333, 0.531], ["N", 0.3333, 0.6667, 0.531], ["N", 0.3333, 0.1667, 0.531], ["N", 0.5, 0.5, 0.531], ["N", 0.6667, 0.8333, 0.531], ["N", 0.5, 0.0, 0.531], ["N", 0.6667, 0.3333, 0.531], ["N", 0.8333, 0.6667, 0.531], ["N", 0.8333, 0.1667, 0.531], ["Ga", 0.0, 0.5, 0.4891], ["Ga", 0.1667, 0.8333, 0.4891], ["Ga", 0.0, 0.0, 0.4891], ["Ga", 0.1667, 0.3333, 0.4891], ["Ga", 0.3333, 0.6667, 0.4891], ["Ga", 0.3333, 0.1667, 0.4891], ["Ga", 0.5, 0.5, 0.4891], ["Ga", 0.6667, 0.8333, 0.4891], ["Ga", 0.5, 0.0, 0.4891], ["Ga", 0.6667, 0.3333, 0.4891], ["Ga", 0.8333, 0.6667, 0.4891], ["Ga", 0.8333, 0.1667, 0.4891], ["N", 0.1667, 0.6667, 0.4755], ["N", 0.3333, 1.0, 0.4755], ["N", 0.1667, 0.1667, 0.4755], ["N", 0.3333, 0.5, 0.4755], ["N", 0.5, 0.8333, 0.4755], ["N", 0.5, 0.3333, 0.4755], ["N", 0.6667, 0.6667, 0.4755], ["N", 0.8333, 1.0, 0.4755], ["N", 0.6667, 0.1667, 0.4755], ["N", 0.8333, 0.5, 0.4755], ["N", 0.0, 0.8333, 0.4755], ["N", 1.0, 0.3333, 0.4755], ["Ga", 0.1667, 0.6667, 0.4336], ["Ga", 0.3333, 1.0, 0.4336], ["Ga", 0.1667, 0.1667, 0.4336], ["Ga", 0.3333, 0.5, 0.4336], ["Ga", 0.5, 0.8333, 0.4336], ["Ga", 0.5, 0.3333, 0.4336], ["Ga", 0.6667, 0.6667, 0.4336], ["Ga", 0.8333, 1.0, 0.4336], ["Ga", 0.6667, 0.1667, 0.4336], ["Ga", 0.8333, 0.5, 0.4336], ["Ga", 0.0, 0.8333, 0.4336], ["Ga", 1.0, 0.3333, 0.4336], ["N", 0.0, 0.5, 0.4199], ["N", 0.1667, 0.8333, 0.4199], ["N", 0.0, 0.0, 0.4199], ["N", 0.1667, 0.3333, 0.4199], ["N", 0.3333, 0.6667, 0.4199], ["N", 0.3333, 0.1667, 0.4199], ["N", 0.5, 0.5, 0.4199], ["N", 0.6667, 0.8333, 0.4199], ["N", 0.5, 0.0, 0.4199], ["N", 0.6667, 0.3333, 0.4199], ["N", 0.8333, 0.6667, 0.4199], ["N", 0.8333, 0.1667, 0.4199], ["Ga", 0.0, 0.5, 0.378], ["Ga", 0.1667, 0.8333, 0.378], ["Ga", 0.0, 0.0, 0.378], ["Ga", 0.1667, 0.3333, 0.378], ["Ga", 0.3333, 0.6667, 0.378], ["Ga", 0.3333, 0.1667, 0.378], ["Ga", 0.5, 0.5, 0.378], ["Ga", 0.6667, 0.8333, 0.378], ["Ga", 0.5, 0.0, 0.378], ["Ga", 0.6667, 0.3333, 0.378], ["Ga", 0.8333, 0.6667, 0.378], ["Ga", 0.8333, 0.1667, 0.378], ["N", 0.1667, 0.6667, 0.3643], ["N", 0.3333, 1.0, 0.3643], ["N", 0.1667, 0.1667, 0.3643], ["N", 0.3333, 0.5, 0.3643], ["N", 0.5, 0.8333, 0.3643], ["N", 0.5, 0.3333, 0.3643], ["N", 0.6667, 0.6667, 0.3643], ["N", 0.8333, 1.0, 0.3643], ["N", 0.6667, 0.1667, 0.3643], ["N", 0.8333, 0.5, 0.3643], ["N", 0.0, 0.8333, 0.3643], ["N", 1.0, 0.3333, 0.3643], ["H", 0.3333, 1.0, 0.3425], ["H", 0.1667, 0.1667, 0.3425], ["H", 0.3333, 0.5, 0.3425], ["H", 0.5, 0.8333, 0.3425], ["H", 0.6667, 0.6667, 0.3425], ["H", 0.6667, 0.1667, 0.3425], ["H", 0.8333, 0.5, 0.3425], ["H", 0.0, 0.8333, 0.3425], ["H", 1.0, 0.3333, 0.3425], ["Ga", 0.9992, 0.5067, 0.9994], ["Ga", 0.168, 0.8424, 0.0008], ["Ga", 0.0025, 0.0085, 0.0002], ["Ga", 0.1679, 0.3412, 0.0001], ["Ga", 0.3327, 0.6697, 0.0006], ["Ga", 0.3372, 0.1754, 0.9989], ["Ga", 0.4992, 0.5028, 0.9997], ["Ga", 0.6693, 0.8345, 0.9995], ["Ga", 0.5025, 0.0036, 0.0011], ["Ga", 0.6685, 0.3412, 0.9995], ["Ga", 0.8348, 0.6735, 0.0008], ["Ga", 0.8339, 0.1705, 0.0002], ["N", 0.1655, 0.6732, 0.0137], ["N", 0.3375, 0.0084, 0.0136], ["N", 0.1695, 0.1747, 0.0134], ["N", 0.3319, 0.5042, 0.0142], ["N", 0.5025, 0.8349, 0.0136], ["N", 0.501, 0.3375, 0.0139], ["N", 0.6667, 0.6694, 0.0138], ["N", 0.8341, 0.0036, 0.0139], ["N", 0.6686, 0.1721, 0.0133], ["N", 0.836, 0.5074, 0.0141], ["N", 0.0019, 0.8418, 0.0138], ["N", 0.9997, 0.3391, 0.013], ["Ga", 0.1661, 0.6672, 0.0554], ["Ga", 0.3342, 0.0018, 0.0554], ["Ga", 0.1675, 0.168, 0.0552], ["Ga", 0.3332, 0.5003, 0.0556], ["Ga", 0.5006, 0.8331, 0.0554], ["Ga", 0.5, 0.3337, 0.0552], ["Ga", 0.6663, 0.6669, 0.0554], ["Ga", 0.8333, 0.0002, 0.0554], ["Ga", 0.6671, 0.1678, 0.0552], ["Ga", 0.8338, 0.5008, 0.0555], ["Ga", 0.0002, 0.8344, 0.0556], ["Ga", 0.0001, 0.3343, 0.0552], ["N", 0.0, 0.5, 0.0693], ["N", 0.1667, 0.8333, 0.0693], ["N", 0.0, 0.0, 0.0693], ["N", 0.1667, 0.3333, 0.0693], ["N", 0.3333, 0.6667, 0.0693], ["N", 0.3333, 0.1667, 0.0693], ["N", 0.5, 0.5, 0.0693], ["N", 0.6667, 0.8333, 0.0693], ["N", 0.5, 0.0, 0.0693], ["N", 0.6667, 0.3333, 0.0693], ["N", 0.8333, 0.6667, 0.0693], ["N", 0.8333, 0.1667, 0.0693], ["Ga", 0.0, 0.5, 0.1111], ["Ga", 0.1667, 0.8333, 0.1111], ["Ga", 0.0, 0.0, 0.1111], ["Ga", 0.1667, 0.3333, 0.1111], ["Ga", 0.3333, 0.6667, 0.1111], ["Ga", 0.3333, 0.1667, 0.1111], ["Ga", 0.5, 0.5, 0.1111], ["Ga", 0.6667, 0.8333, 0.1111], ["Ga", 0.5, 0.0, 0.1111], ["Ga", 0.6667, 0.3333, 0.1111], ["Ga", 0.8333, 0.6667, 0.1111], ["Ga", 0.8333, 0.1667, 0.1111], ["N", 0.1667, 0.6667, 0.1248], ["N", 0.3333, 1.0, 0.1248], ["N", 0.1667, 0.1667, 0.1248], ["N", 0.3333, 0.5, 0.1248], ["N", 0.5, 0.8333, 0.1248], ["N", 0.5, 0.3333, 0.1248], ["N", 0.6667, 0.6667, 0.1248], ["N", 0.8333, 1.0, 0.1248], ["N", 0.6667, 0.1667, 0.1248], ["N", 0.8333, 0.5, 0.1248], ["N", 0.0, 0.8333, 0.1248], ["N", 1.0, 0.3333, 0.1248], ["Ga", 0.1667, 0.6667, 0.1667], ["Ga", 0.3333, 1.0, 0.1667], ["Ga", 0.1667, 0.1667, 0.1667], ["Ga", 0.3333, 0.5, 0.1667], ["Ga", 0.5, 0.8333, 0.1667], ["Ga", 0.5, 0.3333, 0.1667], ["Ga", 0.6667, 0.6667, 0.1667], ["Ga", 0.8333, 1.0, 0.1667], ["Ga", 0.6667, 0.1667, 0.1667], ["Ga", 0.8333, 0.5, 0.1667], ["Ga", 0.0, 0.8333, 0.1667], ["Ga", 1.0, 0.3333, 0.1667], ["N", 0.0, 0.5, 0.1804], ["N", 0.1667, 0.8333, 0.1804], ["N", 0.0, 0.0, 0.1804], ["N", 0.1667, 0.3333, 0.1804], ["N", 0.3333, 0.6667, 0.1804], ["N", 0.3333, 0.1667, 0.1804], ["N", 0.5, 0.5, 0.1804], ["N", 0.6667, 0.8333, 0.1804], ["N", 0.5, 0.0, 0.1804], ["N", 0.6667, 0.3333, 0.1804], ["N", 0.8333, 0.6667, 0.1804], ["N", 0.8333, 0.1667, 0.1804], ["Ga", 0.0, 0.5, 0.2223], ["Ga", 0.1667, 0.8333, 0.2223], ["Ga", 0.0, 0.0, 0.2223], ["Ga", 0.1667, 0.3333, 0.2223], ["Ga", 0.3333, 0.6667, 0.2223], ["Ga", 0.3333, 0.1667, 0.2223], ["Ga", 0.5, 0.5, 0.2223], ["Ga", 0.6667, 0.8333, 0.2223], ["Ga", 0.5, 0.0, 0.2223], ["Ga", 0.6667, 0.3333, 0.2223], ["Ga", 0.8333, 0.6667, 0.2223], ["Ga", 0.8333, 0.1667, 0.2223], ["N", 0.1667, 0.6667, 0.236], ["N", 0.3333, 1.0, 0.236], ["N", 0.1667, 0.1667, 0.236], ["N", 0.3333, 0.5, 0.236], ["N", 0.5, 0.8333, 0.236], ["N", 0.5, 0.3333, 0.236], ["N", 0.6667, 0.6667, 0.236], ["N", 0.8333, 1.0, 0.236], ["N", 0.6667, 0.1667, 0.236], ["N", 0.8333, 0.5, 0.236], ["N", 0.0, 0.8333, 0.236], ["N", 1.0, 0.3333, 0.236], ["H", 0.3333, 1.0, 0.2578], ["H", 0.1667, 0.1667, 0.2578], ["H", 0.3333, 0.5, 0.2578], ["H", 0.5, 0.8333, 0.2578], ["H", 0.6667, 0.6667, 0.2578], ["H", 0.6667, 0.1667, 0.2578], ["H", 0.8333, 0.5, 0.2578], ["H", 0.0, 0.8333, 0.2578], ["H", 1.0, 0.3333, 0.2578], ["Sn", 0.827, 0.3072, 0.6656], ["O", 0.1783, 0.6842, 0.9139], ["Sn", 0.2493, 0.2286, 0.8354], ["O", 0.1846, 0.3495, 0.8205], ["Sn", 0.6958, 0.6779, 0.6658], ["O", 0.5604, 0.4742, 0.7464], ["O", 0.1456, 0.1187, 0.6896], ["Mg", 0.0945, 0.2519, 0.6764], ["O", 0.6941, 0.8464, 0.9594], ["O", 0.6928, 0.5185, 0.8456], ["O", 0.8215, 0.8552, 0.6863], ["O", 0.0694, 0.8125, 0.6921], ["Sn", 0.8429, 0.2968, 0.8828], ["Sn", 0.1895, 0.0312, 0.9332], ["Sn", 0.7989, 0.9059, 0.7797], ["Sn", 0.5795, 0.3155, 0.8352], ["Sn", 0.0591, 0.4254, 0.8244], ["O", 0.2003, 0.9944, 0.7403], ["Sn", 0.3156, 0.1812, 0.7137], ["O", 0.6463, 0.206, 0.8574], ["O", 0.2742, 0.148, 0.798], ["O", 0.9435, 0.0587, 0.7556], ["O", 0.8347, 0.1536, 0.9604], ["O", 0.9962, 0.009, 0.6406], ["O", 0.3005, 0.6684, 0.9619], ["O", 0.1567, 0.3526, 0.9592], ["O", 0.3436, 0.6045, 0.7413], ["O", 0.2981, 0.6626, 0.8599], ["O", 0.5123, 0.394, 0.9075], ["O", 0.4485, 0.3498, 0.6893], ["O", 0.9773, 0.454, 0.8579], ["O", 0.1764, 0.6143, 0.8057], ["Sn", 0.4578, 0.7997, 0.6647], ["O", 0.8366, 0.0031, 0.9148], ["Sn", 0.5748, 0.6131, 0.8182], ["O", 0.5398, 0.5192, 0.639], ["O", 0.9026, 0.1886, 0.6865], ["O", 0.7607, 0.5609, 0.6884], ["Sn", 0.6682, 0.9947, 0.9379], ["O", 0.4236, 0.9047, 0.7416], ["Mg", 0.5291, 0.6309, 0.7517], ["O", 0.39, 0.8753, 0.7998], ["O", 0.1588, 0.6901, 0.7442], ["Sn", 0.4993, 0.0348, 0.8831], ["O", 0.6231, 0.9589, 0.687], ["O", 0.6552, 0.8405, 0.7472], ["O", 0.6671, 0.2492, 0.6933], ["O", 0.846, 0.6861, 0.9613], ["O", 0.5659, 0.2271, 0.7971], ["O", 0.2078, 0.331, 0.6405], ["Sn", 0.267, 0.7873, 0.8355], ["Sn", 0.8695, 0.3234, 0.7583], ["O", 0.4825, 0.5123, 0.9619], ["Sn", 0.8308, 0.818, 0.9298], ["O", 0.3589, 0.975, 0.8531], ["O", 0.6643, 0.8337, 0.6396], ["O", 0.6637, 0.2912, 0.6396], ["Mg", 0.4959, 0.1432, 0.6612], ["Sn", 0.365, 0.3752, 0.9337], ["O", 0.4805, 0.409, 0.8082], ["O", 0.7251, 0.7062, 0.79], ["O", 0.0222, 0.9009, 0.9116], ["O", 0.3209, 0.519, 0.9121], ["Sn", 0.8176, 0.0031, 0.664], ["Sn", 0.0028, 0.1755, 0.9349], ["O", 0.4073, 0.2546, 0.8576], ["O", 0.8948, 0.324, 0.7995], ["O", 0.4751, 0.9626, 0.641], ["Sn", 0.4492, 0.6955, 0.8867], ["O", 0.9566, 0.4813, 0.6395], ["Sn", 0.7651, 0.9817, 0.8511], ["O", 0.13, 0.8088, 0.6396], ["Sn", 0.9717, 0.6403, 0.667], ["Sn", 0.6422, 0.5559, 0.8853], ["O", 0.2233, 0.4296, 0.6925], ["Sn", 0.1523, 0.5146, 0.9332], ["Sn", 0.1673, 0.5411, 0.717], ["O", 0.0736, 0.7569, 0.8364], ["O", 0.6762, 0.3622, 0.9614], ["Sn", 0.3212, 0.7088, 0.7737], ["O", 0.0881, 0.0701, 0.8533], ["O", 0.0008, 0.3328, 0.913], ["O", 0.3213, 0.1231, 0.6394], ["O", 0.8162, 0.1494, 0.6371], ["O", 0.7075, 0.1226, 0.7579], ["O", 0.3466, 0.0058, 0.914], ["O", 0.7844, 0.4139, 0.902], ["Sn", 0.3746, 0.4683, 0.6649], ["O", 0.481, 0.8578, 0.9135], ["O", 0.9848, 0.4966, 0.6924], ["Sn", 0.0019, 0.8805, 0.839], ["O", 0.2712, 0.259, 0.7493], ["O", 0.4884, 0.2131, 0.7364], ["O", 0.8055, 0.8251, 0.8493], ["O", 0.5046, 0.978, 0.9618], ["O", 0.3504, 0.6353, 0.6392], ["O", 0.1864, 0.205, 0.9159], ["Sn", 0.8221, 0.5106, 0.9387], ["Sn", 0.1514, 0.9803, 0.6621], ["O", 0.9907, 0.5101, 0.9589], ["O", 0.3289, 0.1931, 0.9592], ["O", 0.6739, 0.1266, 0.9073], ["O", 0.0494, 0.3782, 0.7419], ["O", 0.7192, 0.9815, 0.8088], ["O", 0.5148, 0.6559, 0.6841], ["O", 0.505, 0.5885, 0.8579], ["O", 0.9873, 0.9338, 0.7979], ["O", 0.8149, 0.6473, 0.9088], ["O", 0.8926, 0.1737, 0.8599], ["Mg", 0.5816, 0.0519, 0.7954], ["O", 0.7881, 0.4323, 0.7456], ["Sn", 0.6458, 0.3996, 0.7163], ["Sn", 0.2444, 0.8606, 0.7186], ["Sn", 0.1211, 0.0752, 0.7681], ["O", 0.4612, 0.6559, 0.7913], ["O", 0.2897, 0.7376, 0.6913], ["O", 0.5706, 0.9011, 0.8634], ["Sn", 0.4562, 0.2995, 0.7722], ["Sn", 0.3191, 0.8364, 0.9387], ["O", 0.3356, 0.029, 0.6901], ["Sn", 0.6168, 0.9787, 0.7287], ["O", 0.8443, 0.6785, 0.6394], ["O", 0.0166, 0.0259, 0.9602], ["O", 0.191, 0.8822, 0.9616], ["O", 0.6329, 0.7208, 0.9038]]}, "definitions": "The barrier for holes is the channel's valence edge less the insulator's, and that for electrons is the insulator's conduction edge less the channel's. By our own rule, the glass's valence edge passes over one filled level for every 20 anions, which in oxides usually puts it 0.2 to 0.7 eV under the highest, and with nitrogen can put it further. Its conduction edge passes over up to as many empty levels that are spread over fewer than ten atoms.", "run_times": ["r²SCAN and HSE06 on the channel's crystal (4 atoms): 11 s on 16 vCPUs (Intel Xeon).", "melt, quench and vibrations of the glass with PET-MAD, 6 runs (113 atoms): 1,860 to 3,031 s each on 4 vCPUs (AMD EPYC).", "r²SCAN relaxation of the glass in the DFT code, 5 runs (113 atoms): 324 to 1,145 s each on 16 vCPUs (Intel Xeon).", "levels of the glass in the DFT code, once with HSE06 and twice with dielectric-dependent PBE0, 5 runs (113 atoms): 511 to 1,048 s each on 16 vCPUs (Intel Xeon).", "r²SCAN relaxation of the glass in the DFT code, with no result: 767 s on 16 vCPUs (Intel Xeon).", "melt and quench of the insulator on the channel with PET-MAD, 10 runs (293 atoms): 598 to 2,781 s each on 16 vCPUs (AMD EPYC, Intel Xeon).", "r²SCAN relaxation of the stack in the DFT code, 10 runs (383 atoms): 411 to 1,651 s each on 16 vCPUs (Intel Xeon)."]}